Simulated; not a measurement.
{"formula": "Ba2CuScO4", "space_group": "P4/mmm", "property": "Seebeck coefficient against doping and temperature", "of": {"carriers": "holes"}, "method": {"name": "Boltzmann equation at a constant relaxation time, on HSE06's bands with spin–orbit coupling, as our own script fitted them to its levels and r²SCAN's", "program": "The DFT code and BoltzTraP2 26.3.1", "known_error": "In our only tests with gaps over 1 eV in r²SCAN, on three oxides and TiCoSb, whose gaps reach 2.2 eV, it fell short of all 14 measured coefficients, typically by a third."}, "notes": ["BoltzTraP2 interpolated the bands from 133 k-points that symmetry leaves distinct, and misses further points near the edges by about 1 meV.", "Each mass is that of one parabolic band with as many holes and the same conductivity or Seebeck coefficient.", "The values without an axis are for grains of all orientations side by side.", "While one sign of carrier conducts, the coefficient depends on how the relaxation time changes with energy, and not on its length. The second set of values has scattering in proportion to the density of states, which in doped crystals missed measurements by more, nearly always falling short, and sometimes had the wrong sign.", "Doping only moves the Fermi level in the static crystal's bands, which is crude at 10²¹ per cm³. Phonon drag and polarons are left out, and whether the crystal can be so doped or so heated isn't calculated.", "The remaining notes are on the crystal's structure and ground state.", "r²SCAN puts Cu's and Ag's filled d levels too high, so such a compound's gap is typically 0.8 to 1.5 eV too narrow, and can close."], "caution": "Some of these results are doubtful; see the notes after them.", "values": {"net_doping_per_cm3": [1e+18, 1e+19, 1e+20, 1e+21], "seebeck_coefficient_microvolt_per_K": {"300 K": [611, 418, 259, 172], "600 K": [808, 610, 415, 234], "900 K": [855, 657, 459, 264]}, "seebeck_coefficient_with_scattering_by_density_of_states_microvolt_per_K": {"300 K": [472, 277, 103, -7], "600 K": [643, 446, 252, 92], "900 K": [738, 540, 343, 164]}, "seebeck_coefficient_by_axis_microvolt_per_K": {"a": {"300 K": [582, 389, 230, 165], "600 K": [803, 606, 412, 238], "900 K": [861, 663, 466, 272]}, "c": {"300 K": [644, 450, 287, 177], "600 K": [812, 613, 417, 230], "900 K": [850, 652, 454, 257]}}, "conductivity_over_relaxation_time_1e18_per_ohm_m_s": {"300 K": [0.015, 0.15, 1.4, 10], "600 K": [0.0087, 0.087, 0.85, 7.7], "900 K": [0.0066, 0.066, 0.66, 6.3]}, "conductivity_over_relaxation_time_by_axis_1e18_per_ohm_m_s": {"a": {"300 K": [0.012, 0.12, 1.0, 6.2], "600 K": [0.0059, 0.059, 0.58, 5.1], "900 K": [0.0045, 0.045, 0.45, 4.3]}, "c": {"300 K": [0.021, 0.21, 2.0, 18], "600 K": [0.014, 0.14, 1.4, 13], "900 K": [0.011, 0.11, 1.1, 10]}}, "fermi_level_below_the_valence_band_top_eV": {"300 K": [-0.1, -0.04, 0.02, 0.1], "600 K": [-0.32, -0.2, -0.08, 0.05], "900 K": [-0.56, -0.38, -0.2, -0.02]}, "conductivity_mass_in_electron_masses": {"300 K": [1.8, 1.9, 2.1, 2.8], "600 K": [3.2, 3.3, 3.3, 3.6], "900 K": [4.3, 4.3, 4.3, 4.5]}, "seebeck_mass_in_electron_masses": {"300 K": [2.5, 2.6, 3.4, 7.5], "600 K": [5.7, 5.7, 5.8, 6.4], "900 K": [5.5, 5.5, 5.5, 5.5]}, "highest_power_factor_over_relaxation_time_1e10_W_per_m_K2_s": {"300 K": 30, "600 K": 42, "900 K": 44}, "doping_at_that_power_factor_per_cm3": {"300 K": 1e+21, "600 K": 1e+21, "900 K": 1e+21}, "seebeck_coefficient_at_that_power_factor_microvolt_per_K": {"300 K": 172, "600 K": 234, "900 K": 264}, "gap_of_these_bands_eV": 3.4}, "structure": {"cell": {"a": 4.132, "c": 7.957}, "sites": [["Ba", "2g", 0, 0, 0.2675], ["Cu", "1c", 0.5, 0.5, 0], ["Sc", "1d", 0.5, 0.5, 0.5], ["O", "2e", 0, 0.5, 0.5], ["O", "2h", 0.5, 0.5, 0.2244]], "relaxed_in": "r²SCAN", "starting_structure": "a calculated one from the Materials Project"}, "ground_state": {"method": "r²SCAN", "program": "dft", "energy_above_hull_meV_per_atom": 0, "magnetic_order": "none"}, "notes_on_the_results": {"notes": ["The bands are r²SCAN's, corrected by a fit to HSE06's own levels at 42 k-points. Near the edges the fit misses a point that is left out of it by about 6 meV, on average.", "The bands have a gap of 3.40 eV, against a gap of 2.32 eV in r²SCAN with spin–orbit coupling.", "Within 0.3 eV of their top, the valence bands have maxima at Z (one valley), at Z (one valley, 0.09 eV lower), at M (one valley, shared by 2 bands, 0.12 eV lower) and at X (2 valleys, 0.12 eV lower). Valleys with a barrier of under 15 meV between them count as one.", "The highest power factor is sought among the dopings of 10¹⁷ to 10²¹ per cm³ that give the coefficient the carriers' own sign, and leave the Fermi level within 0.5 eV of the gap. At 300, 600 and 900 K it is still rising at one of those limits."]}, "run_times": {"this_property": ["r²SCAN+SOC single point with band energies, 2 runs (8 atoms, 64 k-points): 9 s (bands at 40 k-points) and 16 s (bands at 120 k-points) on 16 vCPUs (Intel Xeon).", "r²SCAN+SOC single point with band energies, 2 runs (8 atoms, 64 k-points): 20 s (bands at 12 k-points) and 29 s (bands at 21 k-points) on 4 vCPUs (Intel Xeon).", "Gaussian-process model of a hybrid's correction to the bands, 3 runs: 1 to 2 s each on 4 vCPUs (AMD EPYC), summing to 4 s.", "HSE06+SOC single point with band energies, 2 runs (8 atoms, 75 k-points, light settings): 50 s (bands at 18 k-points) and 77 s (bands at 12 k-points) on 16 vCPUs (Intel Xeon).", "BoltzTraP2, band interpolation and Boltzmann transport (8 atoms, 7 bands, 133 irreducible k-points): 4 s on 4 vCPUs (AMD EPYC).", "BoltzTraP2, band interpolation and search for valleys (8 atoms, 7 bands, 133 irreducible k-points): 2 s on 4 vCPUs (AMD EPYC).", "Together these used 44 vCPU-minutes."]}}